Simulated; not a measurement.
{"formula": "V4WRu5", "space_group": "P4/mmm", "property": "Mössbauer parameters", "of": {"nucleus": "99Ru"}, "method": {"name": "r²SCAN", "program": "dft", "known_error": "In our tests its isomer shifts missed 11 measured ones by 0.06 mm/s on average, of a range of 1.9."}, "notes": ["The parameters are for atoms at rest. Velocities are for the γ ray of 89.4 keV. The coupling is eQVzz, for the excited level's tabulated quadrupole moment Q of +231 mb (Stone, IAEA, INDC(NDS)-0833, 2021). A site's number counts its element's sites in the structure's order.", "The hyperfine field rests on the calculated magnetic order, leaves out its orbital and dipolar parts, which can be as large, and isn't given as a value. In our tests on two oxides, with parallel spins, it was 0.9 and 2.9 times the measured one.", "The isomer shift is against Ru metal, from the density at the nucleus by a straight line that is fitted to the measured shifts of 11 sites. Four of those are complex ions, which we calculated in salts of our own choice. We haven't compared this nucleus's calculated couplings with measured ones.", "Spin–orbit coupling is left out, which can move the gradients at and beside W. In our tests it moved some heavy elements' by next to nothing, and Bi's in Bi₂Se₃ by over half.", "The gradients are those of the magnetic state, whose order, uneven filling of the orbitals or slight distortion can give a site a gradient or an asymmetry that the structure's symmetry forbids.", "The remaining notes are on the crystal's structure and ground state.", "r²SCAN can give a metal moments that are too large, or that the real one lacks, and can choose the wrong order."], "caution": "The crystal's structure or ground state is in some doubt; see the notes after the results.", "structure": {"cell": {"a": 2.934, "c": 15.884}, "sites": [["V", "2g", 0, 0, 0.2082], ["V", "2g", 0, 0, 0.4032], ["W", "1a", 0, 0, 0], ["Ru", "1d", 0.5, 0.5, 0.5], ["Ru", "2h", 0.5, 0.5, 0.1189], ["Ru", "2h", 0.5, 0.5, 0.3072]], "relaxed_in": "r²SCAN", "starting_structure": "a calculated one from the Alexandria database"}, "values": {"sites": {"Ru1": {"isomer_shift_mm_per_s": 0.1, "quadrupole_coupling_mm_per_s": 0.32, "Vzz_1e21_V_per_m2": 4.07, "asymmetry": 0, "Vzz_axis": "along c", "contact_hyperfine_field_T": null}, "Ru2": {"isomer_shift_mm_per_s": 0.03, "quadrupole_coupling_mm_per_s": -0.26, "Vzz_1e21_V_per_m2": -3.3, "asymmetry": 0, "Vzz_axis": "along c", "contact_hyperfine_field_T": null}, "Ru3": {"isomer_shift_mm_per_s": 0.1, "quadrupole_coupling_mm_per_s": 0.24, "Vzz_1e21_V_per_m2": 3.13, "asymmetry": 0, "Vzz_axis": "along c", "contact_hyperfine_field_T": null}}, "mean_isomer_shift_mm_per_s": 0.07}, "ground_state": {"method": "r²SCAN", "program": "dft", "energy_above_hull_meV_per_atom": 68, "magnetic_order": "ferromagnetic", "kind_of_order_is_decided_in_this_method": false}, "notes_on_the_results": {"notes": ["At Ru1 the calculation gives a contact hyperfine field of −5.3 T, counted as positive along the crystal's net spin moment.", "At Ru2 the calculation gives a contact hyperfine field of +1.0 T, counted as positive along the crystal's net spin moment.", "At Ru3 the calculation gives a contact hyperfine field of −4.7 T, counted as positive along the crystal's net spin moment.", "By Löwdin's projections, Ru1's d orbitals hold 7.35 electrons, and dxy + dx²−y² − (dxz + dyz)/2 − dz² is +0.04, with z along the axis of Vzz; Ru2's d orbitals hold 7.31 electrons, and dxy + dx²−y² − (dxz + dyz)/2 − dz² is −0.04, with z along the axis of Vzz; Ru3's d orbitals hold 7.35 electrons, and dxy + dx²−y² − (dxz + dyz)/2 − dz² is +0.03, with z along the axis of Vzz. These counts move charge from anions to cations, so they compare only between sites with like neighbours, and to about 0.03 electron. A positive imbalance makes Vzz more positive, but uneven p orbitals, which aren't counted, often outweigh it.", "The remaining notes are on the crystal's structure and ground state.", "The magnetic order is undecided, since the lowest states are too close to rank with confidence."]}, "run_times": {"this_property": ["r²SCAN single point with electric field gradients, 2 runs (10 atoms, spin-polarised): 31 s (1,350 k-points) and 75 s (2,904 k-points) on 16 vCPUs (AMD EPYC).", "r²SCAN single point (10 atoms, 676 k-points, spin-polarised): 30 s on 16 vCPUs (AMD EPYC).", "Together these used 36 vCPU-minutes."]}}